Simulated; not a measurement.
{"formula": "Bi2Mg4O9", "space_group": "P-3c1", "property": "large polarons", "method": {"name": "r²SCAN, by Fröhlich's model and Feynman's solution of it, from the band masses, the Born charges and the vibrations at Γ", "program": "dft", "known_error": "In our tests on six simple semiconductors and halides, the electrons' coupling lay within 20% of the value that follows from measurements in five (listed by Devreese, arXiv:cond-mat/0004497) and was half of it in CuCl (whose measured phonon we took from memory), and holes, edges of d or f bands and compounds of Pb, Bi or Po weren't tested."}, "notes": ["Spin–orbit coupling is left out. Where an edge is made of the levels of Bi, other than s levels, it can change that carrier's mass severalfold, and the other values change with the mass.", "Masses are in electron masses, at the polar phonons' energy from each band edge, and α is the Fröhlich coupling. The model leaves out short-range forces, which can trap a carrier whatever its α.", "Here k is in the reciprocal vectors of the cell that is given.", "The remaining notes are on the crystal's structure and ground state.", "The gap in r²SCAN is typically 20 to 30% too narrow, by our tests."], "values": {"electron_frohlich_coupling": 1.14, "electron_polaron_binding_meV": 80, "electron_polaron_mass_m_e": 0.41, "hole_frohlich_coupling": null, "hole_polaron_binding_meV": null, "hole_polaron_mass_m_e": null, "mean_longitudinal_polar_phonon_meV": 69}, "structure": {"cell": {"a": 5.287, "c": 14.23}, "sites": [["Bi", "4c", 0, 0, 0.1406], ["Mg", "4d", "1/3", "2/3", 0.0166], ["Mg", "4d", "1/3", "2/3", 0.3124], ["O", "6f", 0.2966, 0, 0.25], ["O", "12g", 0.0298, 0.3704, 0.9163]], "relaxed_in": "r²SCAN", "starting_structure": "a calculated one from the Alexandria database"}, "ground_state": {"method": "r²SCAN", "program": "dft", "energy_above_hull_meV_per_atom": 0, "magnetic_order": "none"}, "notes_on_the_results": {"notes": ["ε∞ is 4.35 and ε₀ is 11.1, and 1/ε∞ − 1/ε₀, as a mean over directions, is 0.139. The longitudinal polar modes that screen most lie between 48 and 81 meV.", "Electrons, at Γ: the conductivity mass is 0.34, and α uses ⟨√m⟩² = 0.34. Summed over the polar modes, α is 1.14, and with a mean phonon of 69 meV the length √(ħ/2mω) is 12.8 Å. The polaron is bound by 80.2 meV, and its mass is 0.41.", "Holes, at M: the conductivity mass is 2.6, and α uses ⟨√m⟩² = 3.7. Summed over the polar modes, α is 3.68, and with a mean phonon of 70 meV the length √(ħ/2mω) is 3.9 Å. The polaron is bound by 271 meV, and its mass is 7.3. With the band's anisotropy, the coupling is taken to add to the polaron's mass as α = 4.25 would in a round band. By direction and band, the masses run from about 1.6 to 8.5 or more, so one mass stands for them only roughly. So heavy a carrier, with so short a length, may really be a small polaron, which this model doesn't describe. None of these numbers for the holes counts as a value, since in r²SCAN another valley at a point near k = (0.13, 0.13, 0), or a flat stretch of the band, lies within 0.05 eV of their edge, and the model leaves that out."]}, "run_times": {"this_property": ["r²SCAN DFPT Γ-point phonons, permittivity and Born charges with their ground state (30 atoms, 50 k-points, further k-points of its own for the field's response): 2.0 min on 16 vCPUs (AMD EPYC).", "r²SCAN single point with band energies, 2 runs (30 atoms, 36 k-points): 15 s (bands at 98 k-points) and 17 s (bands at 56 k-points) on 16 vCPUs (AMD EPYC).", "r²SCAN single point with band energies, 3 runs (30 atoms, 36 k-points): from 11 s (bands at 11 k-points) to 35 s (bands at 15 k-points) on 4 vCPUs (AMD EPYC), summing to 62 s.", "Together these used 45 vCPU-minutes."]}}